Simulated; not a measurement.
{"formula": "Pd8Si2P", "space_group": "C2/m", "property": "relaxed structure and formation energy", "method": {"name": "r²SCAN", "program": "dft", "known_error": "On alloys and other crystals with few anions or none in our tests, it missed measured formation enthalpies by 0.05 eV per atom and volumes by 1.5% on average. Its competing phases and elements may have used any of our builds. Put on one zero, their energies agreed within 0.13 meV per atom in nine of ten, but about one magnetic run in fifty ended in another state."}, "notes": ["A learned potential took the relaxation's first steps, and DFT finished it. No distortion of lower symmetry was looked for, except any that an order of spins or orbitals brings, so the crystal may be unstable against one.", "The hull is built from a list of measured and predicted phases of these elements, in the same method. Most of those were relaxed by a learned potential and then loosely by DFT, which in a few left the potential's cell as it was.", "In our tests the cohesive energies of 22 transition metals missed by 0.4 eV per atom on average, and a compound carries its elements' errors in proportion.", "The states at the Fermi level are averaged over about 0.1 eV.", "A label such as Pd1 counts that element's sites, in the structure's order.", "The formation energy is relative to fcc Pd (ferromagnetic in r²SCAN, unlike the real metal; the moments lower that metal by about 10 meV per Pd atom), diamond Si and black P (measured enthalpies usually start from red P or else from white P, which lies higher).", "Our list of phases has no other structure of this formula, so none was compared."], "structure": {"cell": {"a": 14.666, "b": 4.023, "c": 5.601, "beta": 107.19}, "sites": [["Pd", "4i", 0.0919, 0, 0.4412], ["Pd", "4i", 0.1646, 0, 0.969], ["Pd", "4i", 0.2914, 0, 0.6836], ["Pd", "4i", 0.4691, 0, 0.2127], ["Si", "4i", 0.3193, 0, 0.2967], ["P", "2a", 0, 0, 0]], "relaxed_in": "r²SCAN", "before_relaxation": {"source": "a calculated one from the Alexandria database", "space_group": "C2/m", "cell": {"a": 14.765, "b": 4.072, "c": 5.621, "beta": 107.12}, "sites": [["Pd", "4i", 0.0922, 0, 0.44], ["Pd", "4i", 0.1638, 0, 0.9687], ["Pd", "4i", 0.2918, 0, 0.6847], ["Pd", "4i", 0.4696, 0, 0.2143], ["Si", "4i", 0.3188, 0, 0.2949], ["P", "2a", 0, 0, 0]]}}, "values": {"formation_energy_eV_per_atom": -0.576, "energy_above_hull_meV_per_atom": 16, "cohesive_energy_eV_per_atom": 4.71, "band_gap_eV": 0.0, "states_at_fermi_level_per_eV_per_atom": 0.3, "unenhanced_sommerfeld_coefficient_mJ_per_K2_per_mol_of_atoms": 0.7, "density_g_per_cm3": 9.87, "volume_Å3_per_atom": 14.35, "magnetic_order": "none", "dimensions_of_bonding": 3, "is_polar": false, "nearest_neighbours_Å": {"Pd–Si": 2.32, "Pd–P": 2.44}, "neighbours": {"Pd1": "1 P at 2.44 Å, 2 Si at 2.60 Å and 10 Pd at 2.75 to 3.13 Å", "Pd2": "3 Si (1 at 2.46 and 2 at 2.55 Å), 1 P at 2.47 Å and 9 Pd at 2.74 to 3.15 Å", "Pd3": "3 Si (1 at 2.32 and 2 at 2.61 Å) and 8 Pd at 2.74 to 2.88 Å", "Pd4": "1 Si at 2.38 Å, 2 P at 2.45 Å and 8 Pd at 2.75 to 3.10 Å", "Si": "9 Pd at 2.32 to 2.61 Å", "P": "8 Pd (2 at 2.44, 4 at 2.45 and 2 at 2.47 Å) [PPd₈ cube]"}, "shortest_distances_of_other_pairs_Å": {"Si–Si": 3.9}, "lowest_mixture_of_other_formulas": [{"formula": "Pd3P", "space_group": "Pnma", "share_of_atoms": 0.364, "formation_energy_eV_per_atom": -0.509, "structure_is_from": "the Materials Project"}, {"formula": "Pd3Si", "space_group": "Pnma", "share_of_atoms": 0.364, "formation_energy_eV_per_atom": -0.608, "structure_is_from": "the Materials Project"}, {"formula": "Pd2Si", "space_group": "P-62m", "share_of_atoms": 0.273, "formation_energy_eV_per_atom": -0.683, "structure_is_from": "the Materials Project"}], "energy_above_that_mixture_meV_per_atom": 16}, "notes_on_the_results": {"notes": ["The relaxed crystal is itself among the listed phases, one from Alexandria.", "No lower state came from starting with parallel spins."]}, "run_times": {"relaxation_and_ground_state": ["The learned potential PET-MAD, first guess at the structure, which DFT may not use (11 atoms): 23 s on 4 vCPUs (AMD EPYC).", "r²SCAN single point, 2 runs (11 atoms): 13 s (200 k-points, light settings) and 15 s (72 k-points, spin-polarised) on 4 vCPUs (AMD EPYC).", "r²SCAN single point, 3 runs (11 atoms): from 10 s to 24 s (both of those: 200 k-points, spin-polarised, light settings) on 16 vCPUs, summing to 47 s.", "r²SCAN relaxation, 2 runs (11 atoms): 16 s (243 k-points, 7 steps) and 19 s (576 k-points, 4 steps) on 16 vCPUs (AMD EPYC).", "r²SCAN single point with band energies (11 atoms, 315 k-points, bands at 404 k-points): 18 s on 16 vCPUs (AMD EPYC).", "Together these used 30 vCPU-minutes."]}}